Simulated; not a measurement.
{"formula": "LaScAu2Ga2", "space_group": "P-3m1", "property": "relaxed structure and formation energy", "method": {"name": "r²SCAN", "program": "our DFT code", "known_error": "On alloys and other crystals with few anions or none in our tests, it missed measured formation enthalpies by 0.05 eV per atom and volumes by 1.5% on average. Its competing phases and elements may have used any of our builds. Put on one zero, their energies agreed within 0.13 meV per atom in nine of ten, but about one magnetic run in fifty ended in another state."}, "notes": ["A learned potential took the relaxation's first steps, and DFT finished it. No distortion of lower symmetry was looked for, except any that an order of spins or orbitals brings, so the crystal may be unstable against one.", "The values with spin–orbit coupling rest on a further run, with no atom moved. All the others leave it out. In our tests on six compounds, our DFT code and VASP differed by 0.01 eV per atom on average in the coupling's effect on the formation energy.", "The hull is built from a list of measured and predicted phases of these elements, in the same method. Most of those were relaxed by a learned potential and then loosely by DFT, which in a few left the potential's cell as it was.", "In our tests the cohesive energies of 22 transition metals missed by 0.4 eV per atom on average, and a compound carries its elements' errors in proportion.", "The states at the Fermi level are averaged over about 0.1 eV.", "The formation energy is relative to double hcp La, hcp Sc (ferromagnetic in r²SCAN, unlike the real metal; the moments lower that metal by about 40 meV per Sc atom), fcc Au and α-Ga.", "Our list of phases has no other structure of this formula, so none was compared."], "structure": {"cell": {"a": 4.472, "c": 7.288}, "sites": [["La", "1a", 0, 0, 0], ["Sc", "1b", 0, 0, 0.5], ["Au", "2d", "1/3", "2/3", 0.2994], ["Ga", "2d", "1/3", "2/3", 0.7025]], "relaxed_in": "r²SCAN", "before_relaxation": {"source": "a calculated one from the Alexandria database", "space_group": "P-3m1", "cell": {"a": 4.512, "c": 7.283}, "sites": [["La", "1a", 0, 0, 0], ["Sc", "1b", 0, 0, 0.5], ["Au", "2d", "1/3", "2/3", 0.2982], ["Ga", "2d", "1/3", "2/3", 0.7073]]}}, "values": {"formation_energy_eV_per_atom": -0.87, "energy_above_hull_meV_per_atom": 0, "cohesive_energy_eV_per_atom": 4.28, "band_gap_eV": 0.0, "states_at_fermi_level_per_eV_per_atom": 0.34, "unenhanced_sommerfeld_coefficient_mJ_per_K2_per_mol_of_atoms": 0.8, "density_g_per_cm3": 9.43, "volume_Å3_per_atom": 21.04, "magnetic_order": "none", "formation_energy_with_spin_orbit_eV_per_atom": -0.9, "band_gap_with_spin_orbit_eV": 0.0, "states_at_fermi_level_with_spin_orbit_per_eV_per_atom": 0.34, "dimensions_of_bonding": 3, "is_polar": false, "nearest_neighbours_Å": {"Au–Ga": 2.58, "Sc–Au": 2.97, "La–Ga": 3.37}, "neighbours": {"La": "6 Ga at 3.37 Å, 6 Au at 3.38 Å and 2 Sc at 3.64 Å", "Sc": "6 Au at 2.97 Å, 6 Ga at 2.97 Å and 2 La at 3.64 Å", "Au": "4 Ga (3 at 2.58 and 1 at 2.94 Å), 3 Sc at 2.97 Å and 3 La at 3.38 Å", "Ga": "4 Au (3 at 2.58 and 1 at 2.94 Å), 3 Sc at 2.97 Å and 3 La at 3.37 Å"}, "shortest_distances_of_other_pairs_Å": {"Au–Au": 3.9, "Ga–Ga": 3.92}, "lowest_mixture_of_other_formulas": [{"formula": "LaAuGa", "space_group": "Imm2", "share_of_atoms": 0.5, "formation_energy_eV_per_atom": -0.905, "structure_is_from": "Alexandria"}, {"formula": "ScAuGa", "space_group": "Imm2", "share_of_atoms": 0.5, "formation_energy_eV_per_atom": -0.805, "structure_is_by_analogy": true}], "energy_above_that_mixture_meV_per_atom": -15}, "notes_on_the_results": {"notes": ["No lower state came from starting with parallel or opposed spins."]}, "run_times": {"relaxation_and_ground_state": ["The learned potential PET-MAD, first guess at the structure, which DFT may not use (6 atoms): 12 s on 4 vCPUs (AMD EPYC).", "Our DFT code, r²SCAN single point, 7 runs: from 7 s (6 atoms, 288 k-points, light settings) to 16 s (12 atoms, 144 k-points, spin-polarised, light settings) on 4 vCPUs (AMD EPYC), summing to 80 s.", "Our DFT code, r²SCAN single point, 2 runs (12 atoms, 144 k-points, spin-polarised, light settings): 13 s each on 16 vCPUs (AMD EPYC).", "Our DFT code, r²SCAN relaxation (6 atoms, 375 k-points, 6 steps): 17 s on 4 vCPUs (AMD EPYC).", "Our DFT code, r²SCAN relaxation (6 atoms, 847 k-points, 4 steps): 12 s on 16 vCPUs (AMD EPYC).", "Our DFT code, r²SCAN single point with band energies (6 atoms, 450 k-points, bands at 237 k-points): 26 s on 4 vCPUs (AMD EPYC).", "Our DFT code, r²SCAN single point with density of states (6 atoms, 196 k-points, 1,568-point k-mesh for the density of states): 13 s on 4 vCPUs (AMD EPYC).", "Our DFT code, r²SCAN+SOC single point with density of states (6 atoms, 196 k-points, 1,568-point k-mesh for the density of states): 19 s on 16 vCPUs (AMD EPYC).", "Together these used 25 vCPU-minutes."]}}